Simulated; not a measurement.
{"formula": "Ti2Ge", "space_group": "P6_3/mmc", "property": "magnetic moments under pressure", "method": {"name": "r²SCAN, from cells of slightly less and more volume with the shape and atoms relaxed, at 0 K", "program": "dft", "known_error": "In our tests of r²SCAN on three strongly magnetic metals, the net moment's fall with pressure was within 12% of the measured one in two of them, but three times too small in YFe₂, and in 29 crystals whose d ln m/d ln V was 1 or more, another meta-GGA found no magnetic order in half, and typically differed by a factor of two in the rest."}, "caution": "The crystal's structure or ground state is in some doubt; see the notes after the results.", "structure": {"cell": {"a": 4.496, "c": 5.355}, "sites": [["Ti", "2a", 0, 0, 0], ["Ti", "2c", "1/3", "2/3", 0.25], ["Ge", "2d", "1/3", "2/3", 0.75]], "relaxed_in": "r²SCAN", "starting_structure": "a calculated one from the Alexandria database"}, "values": {"log_moment_slope_with_log_volume": 4.81, "hydrostatic_bulk_modulus_GPa": 137}, "ground_state": {"method": "r²SCAN", "program": "dft", "energy_above_hull_meV_per_atom": 63, "magnetic_order": "antiferromagnetic"}, "notes_on_the_results": {"notes": ["With 2% less and more volume (steps of 0.02 in ln V), and the shape and atoms relaxed, in the same magnetic order, the pressure changes by +2.85 and −2.61 GPa, which is a bulk modulus of 137 GPa. Each 1% of volume changes a by 0.33% and c by 0.35%.", "The integral of the spin density's size, which is 0.29 μB per atom, changes by −9.54% when squeezed and by +9.69% when stretched, so d ln m/d ln V is 4.81.", "The remaining notes are on the crystal's structure and ground state.", "The crystal lies 63 meV per atom above another structure of this formula, one from Alexandria in space group P-62m.", "Only some starts reach its moments, and DFT often gives such a metal moments that the real one lacks, so this one's may not be real."]}, "run_times": {"this_property": ["r²SCAN relaxation in a fixed cell, 5 runs (12 atoms, 605 k-points, spin-polarised): from 22 s (2 steps) to 62 s (3 steps) on 16 vCPUs, summing to 2.8 min."]}}